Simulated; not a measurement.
{"formula": "RbInSiTe4", "space_group": "P2_1/m", "property": "Bader charges", "method": {"name": "r²SCAN+rVV10, with Bader's analysis of the density", "program": "our DFT code", "known_error": "In our tests on over 100 crystals, our DFT code's and VASP's mean charges of an element differed by 0.01 e in the median, and by about 0.3 e at most, in perchlorates, where our DFT code's match a calculation with all the electrons."}, "notes": ["Sites are numbered by element in the order of the structure's list, and are given only where an element's atoms differ by 0.05 e or more.", "A Bader charge is not an oxidation state: in a salt it's usually smaller, and in an alloy it also counts how the atoms share the space.", "Our own script averages the atoms' charges, and gives any maximum of the density on a bond between two like atoms of a non-metal or metalloid to those atoms.", "The values leave out spin–orbit coupling.", "The remaining notes are on the crystal's structure and ground state.", "Without spin–orbit coupling, a narrow gap in r²SCAN+rVV10 of a compound of Sb, Te, Hg or Tl can be too wide as well as too narrow."], "values": {"mean_charges_e": {"Rb": 0.82, "In": 0.87, "Si": 0.92, "Te": -0.65}, "charges_of_unlike_sites_e": {"Te1": -0.56, "Te2": -0.79, "Te3": -0.63}, "mean_basin_volumes_Å3": {"Rb": 30.8, "In": 22.7, "Si": 15.6, "Te": 47.2}}, "structure": {"cell": {"a": 6.898, "b": 8.004, "c": 9.644, "beta": 104.06}, "sites": [["Rb", "2e", 0.2299, 0.25, 0.0666], ["In", "2e", 0.3086, 0.25, 0.653], ["Si", "2e", 0.8191, 0.25, 0.6819], ["Te", "2e", 0.5384, 0.25, 0.4533], ["Te", "2e", 0.6516, 0.25, 0.8867], ["Te", "4f", 0.0497, 0.0015, 0.7109]], "relaxed_in": "r²SCAN+rVV10", "starting_structure": "a calculated one from the Alexandria database"}, "ground_state": {"method": "r²SCAN+rVV10", "program": "our DFT code", "energy_above_hull_meV_per_atom": 73, "magnetic_order": "none"}, "run_times": {"this_property": ["Our DFT code, r²SCAN+rVV10 single point with Bader charges (14 atoms, 72 k-points): 19 s on 16 vCPUs (Intel Xeon)."]}}